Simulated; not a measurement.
{"formula": "CuSb2Xe2F16", "space_group": "P2_1/c", "property": "refractive index and optical absorption", "method": {"name": "r²SCAN+rVV10 by independent particles, moved to HSE06's gap, without excitons, local fields, phonons or spin–orbit coupling", "program": "dft", "known_error": "We have no test on magnets, and in our tests on 54 other crystals with direct gaps over 1.2 eV, it missed the refractive index measured below the gap by 3% on average."}, "notes": ["The onsets share the error of HSE06's gap. In our tests on 44 magnetic insulators of 3d metals, HSE06 missed the measured gap, mostly an edge of absorption, by 0.7 eV on average, and was usually too wide.", "The remaining notes are on the crystal's structure and ground state.", "Without a U, the gap in r²SCAN+rVV10 of a compound with moments on an open d shell can be several times too narrow.", "r²SCAN+rVV10 can choose the wrong magnetic order, or give one to a crystal that really has none."], "caution": "The crystal's structure or ground state is in some doubt; see the notes after the results.", "structure": {"cell": {"a": 5.477, "b": 13.939, "c": 9.114, "beta": 94.08}, "sites": [["Cu", "2a", 0, 0, 0], ["Sb", "4e", 0.491, 0.0773, 0.7493], ["Xe", "4e", 0.0059, 0.168, 0.3437], ["F", "4e", 0.0652, 0.2468, 0.5184], ["F", "4e", 0.0701, 0.5863, 0.3511], ["F", "4e", 0.1819, 0.0667, 0.6474], ["F", "4e", 0.1915, 0.5853, 0.6362], ["F", "4e", 0.3402, 0.0725, 0.9325], ["F", "4e", 0.3474, 0.5863, 0.9249], ["F", "4e", 0.4799, 0.2117, 0.7623], ["F", "4e", 0.4639, 0.0563, 0.2454]], "relaxed_in": "r²SCAN+rVV10", "starting_structure": "a measured one from the Crystallography Open Database"}, "values": {"refractive_index_at_long_wavelengths": 1.49, "electronic_permittivity": 2.24, "refractive_index_at_589_nm": 1.51, "refractive_index_at_589_nm_by_polarisation": {"at 5° from a": 1.42, "along b": 1.51, "nearly perpendicular to the ab plane": 1.59}, "birefringence_at_long_wavelengths": 0.158, "birefringence_at_589_nm": 0.169, "abbe_number": 57, "onset_of_direct_absorption_at_1_per_μm_eV": 4.27, "onset_above_band_gap_eV": 0.08, "onset_of_direct_absorption_at_10_per_μm_eV": 6.96, "direct_absorption_at_589_nm_per_μm": 0, "efficiency_of_an_ideal_solar_cell_0.5_μm_thick_by_direct_absorption_percent": 0.0}, "ground_state": {"method": "r²SCAN+rVV10", "program": "dft", "energy_above_hull_meV_per_atom": 3, "magnetic_order": "ferromagnetic", "kind_of_order_is_decided_in_this_method": false}, "notes_on_the_results": {"notes": ["Every transition is moved up by 2.96 eV, which makes the least direct gap 4.20 eV, as in HSE06. That is also its band gap, to within 0.02 eV.", "The transition across r²SCAN+rVV10's least direct gap, at Γ, is forbidden or nearly so: its Kane energy 2|p|²/m is under 0.01 eV. The first transition at that point whose mean Kane energy is 1 eV or more lies 3.01 eV higher.", "Some polarisation reaches 1 per μm at 4.22 eV, and each has done so by 5.27 eV. But they don't all reach it at once until 6.54 eV.", "Up to 11 eV, the mean ε₂, smoothed by 0.1 eV, has peaks of 0.28 at 5.4 eV, 1.7 at 7.5 eV, 1.6 at 8.9 eV and 1.7 at 10.4 eV.", "The mean indices, the absorption, its onsets and the efficiency are from n and k averaged over the three principal polarisations, whose permittivities are the eigenvalues of the complex tensor. The electronic permittivity is the mean of those eigenvalues in the static limit, and so needn't be the mean index squared.", "The shift exceeds the gap that it corrects, so the strength of the absorption near the edge is uncertain. Where that absorption is strong, the index is uncertain too, even at long wavelengths. In a magnet one shift for all transitions is crude, and those within an ion's own shell, which colour many such crystals, are missing. Local fields would lower the index and the absorption most for light polarised perpendicular to its chains. If p, d or f levels of Sb and Xe form a band edge, spin–orbit coupling mixes them, which can brighten a weak or forbidden transition, though not one that parity forbids, and can shrink the spread between polarisations.", "The remaining notes are on the crystal's structure and ground state.", "Its volume ends 7% smaller than in the measured structure from which it began. The calculation leaves out thermal and zero-point expansion.", "The magnetic order is undecided, since the lowest states are too close to rank with confidence."]}, "run_times": {"this_property": ["HSE06 single point with band energies (42 atoms, 12 k-points, bands at 6 k-points, spin-polarised): 70 s on 32 vCPUs (AMD EPYC).", "r²SCAN+rVV10 single point with independent-particle optics (42 atoms, 72 k-points, 318 bands, k·p interpolation between the k-points, spin-polarised): 3.1 min on 16 vCPUs (AMD EPYC).", "r²SCAN+rVV10 single point with independent-particle optics (42 atoms, 72 k-points, 1 k-point for the optics, 56 empty bands, spin-polarised): 4.0 min on 16 vCPUs (AMD EPYC).", "Together these used 2.5 vCPU-hours."]}}